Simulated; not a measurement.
{"formula": "RhF3", "space_group": "R-3c", "property": "point defect", "of": {"defect": "Er on Rh's site"}, "method": {"name": "HSE06 supercell at one k-point, with the atoms held where r²SCAN left them after a search in PBEsol, and corrected for its size, with the 4f electrons of Er held in the core, as many as Er³⁺ has", "program": "VASP 6.6.1, with our DFT code for the band gap and the permittivities, and pydefect 0.10.1 for the correction", "known_error": "This sort of defect wasn't checked systematically, but donors' levels deeper than 0.1 eV were 0.3 eV from measured ones on average, and anion vacancies' 0.5 eV; any level at which the 4f shell of Er gains or loses an electron is missing, and so is any charge that needs one."}, "notes": ["Charges from +2 to −2 were calculated, in a supercell of 64 atoms whose images lie 9.8 Å apart. There, at one mean-value k-point, away from Γ, VASP relaxed 14 defect structures with PBEsol, and then, with r²SCAN, the best at each charge that the defect held. A relaxation stops, often at its first step in the second functional, once it is predicted to gain under 4 meV more in the first or 8 meV in the second, and that gain is counted. One that runs out of steps may have up to 50 meV left. The size correction (after Kumagai and Oba) uses a static permittivity of 6.4 to 7.3 by axis.", "VASP then ran HSE06 on one of the defect's structures and on the perfect cell, with the atoms held. Those are the states that were stable in r²SCAN or might become so, and the hybrid hasn't tested any other charge. The valence-band top is the perfect cell's highest level, moved by r²SCAN's step from its k-point to the true top, and the gap of 3.1 eV is HSE06's by our DFT code.", "The 4f electrons of Er are held in the core, so any band edge, level or trapping that they would bring is left out.", "An electron that might trap itself beside it wasn't sought. Only the nearest neighbours are listed, so longer bonds may be left out.", "In such a compound of Rh, HSE06's gap may be too wide as well as too narrow, and the levels' depths err with it.", "The remaining notes are on the crystal's structure and ground state.", "In our tests on compounds of Rh, Ir, Pd, Pt or Au with oxygen or a halogen, the gap in r²SCAN was typically 30 to 50% narrower than HSE06's, which may itself be too wide."], "structure": {"cell": {"a": 4.884, "c": 13.603}, "sites": [["Rh", "6b", 0, 0, 0], ["F", "18e", 0.3344, 0, 0.25]], "relaxed_in": "r²SCAN", "starting_structure": "a measured one from the Crystallography Open Database"}, "values": {"host_band_gap_eV": 3.15, "stable_charges": [0], "transition_levels": []}, "ground_state": {"method": "r²SCAN", "program": "our DFT code", "energy_above_hull_meV_per_atom": 0, "magnetic_order": "none"}, "notes_on_the_results": {"notes": ["The defect is neutral at every Fermi level, with no level found in the gap. No positive state was found to be stable in the gap. No negative state was found to be stable in the gap.", "Counting from the valence-band top, the study from r²SCAN's energies, in the same gap, has no level in the gap.", "At a charge of 0, it has 6 F at 2.12 Å, where Rh had 6 F at 1.98 Å."]}, "run_times": {"this_property": ["Our DFT code, r²SCAN single point (8 atoms, 100 k-points): 7 s on 4 vCPUs (AMD EPYC).", "Our DFT code, HSE06 single point with band energies (8 atoms, 196 k-points, bands at 3 k-points): 42 s on 16 vCPUs (AMD EPYC).", "Our DFT code, r²SCAN single point with band energies (8 atoms, 6×6×6 k-mesh, bands at 4 k-points): 7 s on 4 vCPUs (AMD EPYC).", "Our DFT code, r²SCAN DFPT Γ-point phonons, permittivity and Born charges with their ground state (8 atoms, 196 k-points, further k-points of its own for the field's response): 19 s on 16 vCPUs (AMD EPYC).", "pydefect, finite-size charge corrections, 11 runs: 2 s each on 4 vCPUs (Intel Xeon), summing to 22 s.", "Its runs, timed or not, include those on the perfect crystal, and the semilocal search for the defect's structures."]}}